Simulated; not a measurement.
{"formula": "CuIn2SbO6", "space_group": "R3", "property": "relaxed structure and formation energy", "method": {"name": "r²SCAN", "program": "dft", "known_error": "On oxides and halides in our tests, it missed measured formation enthalpies by 0.07 eV per atom and volumes by 1% on average. Its competing phases and elements may have used any of our builds. Put on one zero, their energies agreed within 0.13 meV per atom in nine of ten, but about one magnetic run in fifty ended in another state."}, "notes": ["A learned potential took the relaxation's first steps, and DFT finished it. No distortion of lower symmetry was looked for, except any that an order of spins or orbitals brings, so the crystal may be unstable against one.", "The hull is built from a list of measured and predicted phases of these elements, in the same method. Most of those were relaxed by a learned potential and then loosely by DFT, which in a few left the potential's cell as it was.", "In our tests the cohesive energies of 22 transition metals missed by 0.4 eV per atom on average, and a compound carries its elements' errors in proportion.", "A label such as In1 counts that element's sites, in the structure's order.", "Our list of phases has no other structure of this formula, so none was compared.", "r²SCAN binds monovalent Cu in oxides too weakly against divalent Cu and the metal, by about 0.1 eV for each Cu atom in our test against measurement. So it makes Cu₂O unstable against CuO and Cu, though the real one is stable.", "r²SCAN puts Cu's and Ag's filled d levels too high, so such a compound's gap is typically 0.8 to 1.5 eV too narrow, and can close."], "caution": "Some of these results are doubtful; see the notes after them.", "structure": {"cell": {"a": 5.434, "c": 14.708}, "sites": [["Cu", "3a", 0, 0, 0], ["In", "3a", 0, 0, 0.2318], ["In", "3a", 0, 0, 0.7456], ["Sb", "3a", 0, 0, 0.4368], ["O", "9b", 0.0073, 0.3579, 0.168], ["O", "9b", 0.0104, 0.7209, 0.3459]], "relaxed_in": "r²SCAN", "before_relaxation": {"source": "a calculated one from the Alexandria database", "space_group": "R3", "cell": {"a": 5.502, "c": 14.973}, "sites": [["Cu", "3a", 0, 0, 0], ["In", "3a", 0, 0, 0.2298], ["In", "3a", 0, 0, 0.744], ["Sb", "3a", 0, 0, 0.4346], ["O", "9b", 0.0066, 0.3578, 0.1658], ["O", "9b", 0.0074, 0.7181, 0.3439]]}}, "values": {"formation_energy_eV_per_atom": -1.481, "energy_above_hull_meV_per_atom": 92, "cohesive_energy_eV_per_atom": 4.31, "band_gap_eV": 0.0, "states_at_fermi_level_per_eV_per_atom": 0.13, "unenhanced_sommerfeld_coefficient_mJ_per_K2_per_mol_of_atoms": 0.31, "density_g_per_cm3": 6.77, "volume_Å3_per_atom": 12.54, "magnetic_order": "none", "formation_energy_with_spin_orbit_eV_per_atom": -1.476, "band_gap_with_spin_orbit_eV": 0.0, "states_at_fermi_level_with_spin_orbit_per_eV_per_atom": null, "dimensions_of_bonding": 3, "is_polar": true, "nearest_neighbours_Å": {"Sb–O": 1.97, "Cu–O": 2.01, "In–O": 2.14}, "neighbours": {"Cu": "3 O at 2.01 Å [CuO₃ trigonal plane]", "In1": "6 O (3 at 2.14 and 3 at 2.28 Å) [InO₆ octahedron, angles 72 to 102°]", "In2": "6 O (3 at 2.15 and 3 at 2.22 Å) [InO₆ octahedron, angles 78 to 101°]", "Sb": "6 O (3 at 1.97 and 3 at 2.04 Å) [SbO₆ octahedron, angles 82 to 99°]", "O1": "1 Sb at 1.97 Å and 2 In at 2.14 and 2.22 Å", "O2": "1 Cu at 2.01 Å, 1 Sb at 2.04 Å and 2 In at 2.15 and 2.28 Å"}, "shortest_distances_of_other_pairs_Å": {"In–Sb": 3.02, "Cu–In": 3.35, "Cu–Sb": 3.49, "In–In": 3.86}, "lowest_mixture_of_other_formulas": [{"formula": "InSbO4", "space_group": "P2_1/c", "share_of_atoms": 0.6, "formation_energy_eV_per_atom": -1.723, "structure_is_from": "Alexandria"}, {"formula": "In2O3", "space_group": "Ia-3", "share_of_atoms": 0.25, "formation_energy_eV_per_atom": -1.851, "structure_is_from": "the Materials Project"}, {"formula": "CuO", "space_group": "C2/c", "share_of_atoms": 0.1, "formation_energy_eV_per_atom": -0.771, "structure_is_from": "the Materials Project"}, {"formula": "Cu", "share_of_atoms": 0.05}], "energy_above_that_mixture_meV_per_atom": 92}, "notes_on_the_results": {"notes": ["The values with spin–orbit coupling rest on a further run, with no atom moved. All the others leave it out. The states vary steeply with energy near the Fermi level, so their average can be far from the density at that level itself.", "The states at the Fermi level are averaged over about 0.1 eV. Its bands overlap so little that this average may be what gives it most of them, so they and the Sommerfeld coefficient are only rough.", "Through its 3 O, Cu shares corners with 6 In and 3 Sb. Through its 6 O, In1 shares a face with 1 Sb, and corners with 3 Cu, 6 In (In–O–In 125 to 136°) and 3 Sb. Through its 6 O, In2 shares edges with 3 Sb, and corners with 3 Cu and 6 In (In–O–In 125 to 136°). Through its 6 O, Sb shares a face with 1 In, edges with 3 In, and corners with 3 Cu and 3 In.", "The formation energy is relative to fcc Cu, tetragonal In, rhombohedral Sb and O₂ molecules.", "No lower state came from starting with parallel spins.", "Any gap is under 0.05 eV, as the valence and conduction bands touch or nearly do.", "With spin–orbit coupling it has no gap, as the valence and conduction bands overlap by at least 0.03 eV. Without it there is none, as they touch."]}, "run_times": {"relaxation_and_ground_state": ["The learned potential PET-MAD, first guess at the structure, which DFT may not use (10 atoms): 9 s on 4 vCPUs (Intel Xeon).", "r²SCAN single point, 3 runs (10 atoms): from 10 s (162 k-points, light settings) to 22 s (162 k-points, spin-polarised, light settings) on 4 vCPUs (AMD EPYC), summing to 44 s.", "r²SCAN single point (10 atoms, 9×9×9 k-mesh): 12 s on 16 vCPUs (AMD EPYC).", "r²SCAN relaxation (10 atoms, 7×7×7 k-mesh, 5 steps): 10 s on 16 vCPUs (AMD EPYC).", "r²SCAN single point (10 atoms, 162 k-points, spin-polarised, light settings): 26 s on 4 vCPUs (AMD EPYC).", "r²SCAN single point with band energies, 2 runs (10 atoms, 7×7×7 k-mesh): 17 s (bands at 294 k-points) and 32 s (bands at 1,074 k-points) on 16 vCPUs (AMD EPYC).", "r²SCAN single point with band energies (10 atoms, 7×7×7 k-mesh, bands at 10 k-points): 18 s on 4 vCPUs (AMD EPYC).", "r²SCAN single point with density of states (10 atoms, 196 k-points, 1,568-point k-mesh for the density of states): 13 s on 16 vCPUs (AMD EPYC).", "r²SCAN+SOC single point with density of states (10 atoms, 196 k-points, 1,568-point k-mesh for the density of states): 37 s on 16 vCPUs (AMD EPYC).", "r²SCAN+SOC single point with band energies (10 atoms, 196 k-points, bands at 10 k-points): 13 s on 16 vCPUs (AMD EPYC).", "Together these used 42 vCPU-minutes."]}}